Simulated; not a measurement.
{"material": "amorphous Si₈₃Ca₁₇ oxide", "family": "silicate glasses and oxynitrides", "design": {"base": "Si", "second": "Ca", "second_percent": 17, "third": null, "third_percent": 0, "fourth": null, "fourth_percent": 0, "nitrogen": 0}, "nominal_atomic_percent": {"Ca": 6.01, "O": 64.66, "Si": 29.33}, "method": "One cell of this glass, which learned potentials quenched from the melt and DFT then relaxed. One cell's values scatter about the glass's. Springs kept the hot anions from pairing. So fast a quench leaves more disorder than a real glass has, and the composition may really crystallise or unmix. VASP then calculated the cells in r²SCAN+rVV10 at one k-point, without spin. A cell counts as relaxed if no force is over 0.15 eV/Å. A learned potential proposes how the ions follow a strain or a field, and directions in which it slides are pinned. That can leave one cell's modulus a fifth too high. The moduli are Voigt's averages, an upper bound. Neighbours are counted within 1.32 times the cation's usual distance to its three nearest anions, and their means are over the cations. The mean bond length averages each kind of bond's median. The formation energy is from the elements' crystals and molecules, whose runs had their own cutoff and k-meshes, with no correction. The electrons' responses are plain r²SCAN's. The spectrum is of independent electrons on a finer mesh, with the empty bands raised by HSE06's shift. Tauc's line is fitted where α is 30,000 to 200,000 per cm, and no gap is given where it ends well below the cells' lowest transitions. The index is at 633 nm, from ε∞ in a finite field, with that spectrum's dispersion.", "check_against_measurements": {"summary": "Against measurements on dense films and bulk glasses of oxides and oxynitrides, this method's mean error, and its root-mean-square error in a change, were: density 1% low and 5% (45 cases); Young's modulus 18% low and 21% (29 cases); index 1% high and 3% (34 cases); dielectric constant κ 3% low and 37% (76 cases); Tauc gap 13% low and 23% (31 cases, and 1 with no value). Over amorphous materials of all sorts, they were 1% high and 2% for 50 bond lengths, and 1% high and 13% for 53 coordination numbers. No formation energy or thermal conductivity was compared.", "properties": {"density": {"bar": "met", "least_change_taken_as_resolved": "12%"}, "Young's modulus": {"bar": "missed, with an error in a change of 21% (23% among films), against a bar of 11% and 64% for predicting no change", "least_change_taken_as_resolved": "26%"}, "refractive index": {"bar": "missed, with an error in a change of 4.1% among films, against a bar of 3.5% and 19% for predicting no change", "least_change_taken_as_resolved": "7%"}, "dielectric constant κ": {"bar": "missed, with an error in a change of 37% (45% among films), against a bar of 15% and 90% for predicting no change", "least_change_taken_as_resolved": "57%"}, "Tauc gap": {"bar": "missed, with an error in a change of 23%, against a bar of 9% and 39% for predicting no change", "least_change_taken_as_resolved": "26%"}, "mean bond length": {"bar": "missed, with an error in a change of 2.7% among films, against a bar of 2% and 22% for predicting no change", "least_change_taken_as_resolved": "4%"}, "mean coordination number": {"bar": "missed, with an error in a change of 13% (15% among films), against a bar of 10% and 69% for predicting no change", "least_change_taken_as_resolved": "17%"}}}, "atoms_in_the_cell": {"Ca": 6, "O": 64, "Si": 29}, "density_g_per_cm3": 2.348, "youngs_modulus_gpa": 64.0, "mean_coordination": 4.171, "mean_bond_length_angstrom": 1.763, "formation_energy_ev_per_atom": -3.049, "bulk_modulus_gpa": 39.329, "shear_modulus_gpa": 26.042, "failures": [], "structure_from_the_learned_potential": {"cubic_cell_side_angstrom": 11.395, "positions_angstrom": {"Ca": [[2.429, 7.386, 9.192], [9.92, 11.375, 1.469], [6.947, 1.017, 3.123], [5.58, 6.052, 9.303], [3.279, 5.392, 0.398], [1.383, 9.563, 7.127]], "O": [[5.507, 5.918, 0.21], [8.443, 9.268, 7.395], [10.36, 5.739, 10.714], [1.481, 6.497, 10.978], [10.832, 8.265, 11.239], [7.401, 4.111, 1.037], [2.565, 1.057, 4.916], [0.806, 9.135, 9.204], [5.874, 2.025, 1.253], [8.424, 1.634, 1.412], [2.802, 0.173, 7.405], [5.325, 3.56, 9.478], [1.998, 9.811, 2.88], [7.389, 8.091, 3.717], [5.018, 10.46, 10.403], [0.617, 9.801, 5.214], [9.583, 6.834, 3.602], [2.75, 2.387, 9.141], [4.472, 9.138, 2.969], [4.001, 3.434, 7.307], [10.113, 11.287, 6.991], [0.196, 1.657, 5.756], [9.067, 7.348, 8.97], [7.714, 5.701, 10.391], [11.334, 10.84, 11.301], [6.268, 10.281, 4.41], [7.733, 2.717, 4.083], [7.391, 5.429, 3.973], [1.314, 2.793, 3.623], [8.617, 4.314, 6.011], [2.451, 4.955, 2.72], [3.192, 9.509, 0.555], [4.622, 8.08, 9.231], [4.541, 5.835, 6.62], [8.813, 10.071, 4.992], [5.024, 0.869, 6.183], [11.213, 6.54, 1.641], [2.578, 11.323, 9.973], [3.783, 0.636, 0.839], [0.823, 6.919, 3.894], [3.434, 3.958, 4.892], [9.611, 9.859, 9.646], [7.437, 2.334, 10.477], [5.948, 1.186, 8.625], [9.41, 4.85, 8.481], [7.528, 0.251, 6.706], [3.8, 2.566, 2.701], [8.102, 10.483, 2.55], [5.063, 8.13, 5.482], [5.998, 3.954, 5.59], [0.318, 0.287, 3.43], [5.551, 10.191, 7.823], [7.07, 8.958, 9.607], [3.38, 5.144, 9.336], [2.74, 7.781, 6.951], [2.755, 7.392, 2.066], [7.765, 6.582, 1.603], [7.439, 3.238, 8.015], [3.261, 6.658, 4.555], [3.713, 10.236, 5.282], [3.626, 3.262, 0.195], [10.936, 9.036, 2.882], [0.623, 1.021, 8.345], [9.93, 2.493, 7.555]], "Si": [[2.27, 6.474, 3.338], [7.729, 9.66, 3.842], [8.741, 10.573, 6.517], [8.018, 6.686, 3.209], [7.465, 4.046, 4.855], [9.173, 5.905, 9.664], [0.61, 10.029, 3.678], [4.23, 2.184, 1.149], [3.531, 0.297, 5.941], [8.56, 8.876, 8.958], [3.629, 10.865, 11.134], [10.947, 7.38, 2.979], [11.12, 9.607, 10.334], [11.388, 6.778, 0.05], [6.038, 0.255, 7.32], [6.563, 2.562, 9.166], [2.193, 0.931, 8.768], [1.047, 1.403, 4.418], [7.357, 2.538, 0.69], [10.908, 1.289, 7.174], [3.761, 3.643, 8.915], [3.838, 7.17, 5.982], [8.882, 3.719, 7.475], [3.112, 8.997, 2.087], [2.77, 3.522, 3.492], [4.518, 4.288, 6.052], [4.892, 9.409, 4.519], [7.035, 5.595, 0.533], [5.527, 9.397, 9.272]]}}, "structure_relaxed_by_dft": {"cubic_cell_side_angstrom": 11.37, "positions_angstrom": {"Ca": [[2.396, 7.321, 9.137], [9.909, 11.363, 1.425], [6.934, 1.002, 3.11], [5.569, 6.065, 9.271], [3.275, 5.406, 0.409], [1.373, 9.537, 7.119]], "O": [[5.494, 5.941, 0.204], [8.422, 9.253, 7.407], [10.325, 5.722, 10.722], [1.474, 6.494, 10.958], [10.79, 8.25, 11.258], [7.355, 4.098, 1.026], [2.55, 1.051, 4.875], [0.755, 9.074, 9.173], [5.858, 1.997, 1.23], [8.408, 1.631, 1.413], [2.79, 0.184, 7.37], [5.329, 3.573, 9.477], [1.997, 9.803, 2.872], [7.372, 8.068, 3.686], [5.014, 10.451, 10.382], [0.633, 9.85, 5.21], [9.562, 6.784, 3.623], [2.755, 2.365, 9.152], [4.47, 9.099, 2.958], [3.992, 3.422, 7.323], [10.083, 11.263, 6.983], [0.179, 1.66, 5.731], [9.075, 7.35, 8.977], [7.694, 5.68, 10.354], [0.004, 10.811, 11.28], [6.27, 10.265, 4.38], [7.704, 2.701, 4.07], [7.338, 5.411, 3.949], [1.3, 2.799, 3.608], [8.603, 4.319, 5.977], [2.465, 4.943, 2.717], [3.19, 9.48, 0.55], [4.567, 8.072, 9.199], [4.529, 5.82, 6.625], [8.804, 10.014, 4.991], [5.007, 0.876, 6.14], [11.212, 6.507, 1.669], [2.566, 11.254, 9.919], [3.741, 0.645, 0.817], [0.835, 6.88, 3.929], [3.416, 3.935, 4.903], [9.555, 9.856, 9.694], [7.44, 2.322, 10.441], [5.931, 1.205, 8.587], [9.415, 4.868, 8.443], [7.506, 0.249, 6.676], [3.796, 2.557, 2.692], [8.124, 10.46, 2.537], [5.087, 8.119, 5.489], [5.984, 3.938, 5.594], [0.299, 0.295, 3.392], [5.525, 10.175, 7.799], [7.023, 8.898, 9.585], [3.373, 5.142, 9.339], [2.727, 7.768, 6.913], [2.729, 7.375, 2.059], [7.78, 6.561, 1.586], [7.427, 3.27, 7.995], [3.302, 6.652, 4.529], [3.712, 10.209, 5.251], [3.642, 3.28, 0.183], [10.918, 8.991, 2.909], [0.618, 1.026, 8.32], [9.907, 2.499, 7.54]], "Si": [[2.278, 6.455, 3.341], [7.732, 9.632, 3.821], [8.719, 10.542, 6.506], [8.003, 6.657, 3.198], [7.438, 4.036, 4.839], [9.16, 5.896, 9.647], [0.607, 10.02, 3.666], [4.216, 2.181, 1.136], [3.514, 0.295, 5.905], [8.531, 8.865, 8.971], [3.608, 10.833, 11.099], [10.932, 7.338, 3.011], [11.09, 9.577, 10.33], [11.359, 6.762, 0.078], [6.013, 0.265, 7.286], [6.558, 2.574, 9.137], [2.186, 0.923, 8.746], [1.027, 1.403, 4.392], [7.34, 2.525, 0.679], [10.877, 1.29, 7.153], [3.756, 3.633, 8.937], [3.85, 7.159, 5.968], [8.871, 3.732, 7.445], [3.105, 8.975, 2.08], [2.766, 3.51, 3.492], [4.504, 4.267, 6.061], [4.901, 9.385, 4.503], [7.019, 5.59, 0.521], [5.491, 9.378, 9.247]]}}, "run_times": ["melt and quench on the learned potential PET-MAD-S 1.6 (with VASP's single points, to correct its pressure), 6 runs (99 atoms): 3,987 to 6,959 s each on 4 vCPUs (AMD EPYC, Intel Xeon).", "r²SCAN+rVV10 relaxation in VASP, 6 runs (99 atoms): 651 to 2,117 s each on 16 vCPUs (AMD EPYC).", "r²SCAN response to a field in VASP, 4 runs (99 atoms): 923 to 2,072 s each on 16 vCPUs (AMD EPYC, Intel Xeon).", "r²SCAN+rVV10 force constants in VASP, 4 runs (99 atoms): 530 to 941 s each on 16 vCPUs (AMD EPYC).", "r²SCAN+rVV10 elastic constants in VASP, 6 runs (99 atoms): 702 to 1,274 s each on 16 vCPUs (AMD EPYC, Intel Xeon).", "HSE06 levels in VASP, 4 runs (99 atoms): 124 to 214 s each on 16 vCPUs (AMD EPYC).", "r²SCAN optical spectrum in VASP, 4 runs (99 atoms): 613 to 824 s each on 16 vCPUs (AMD EPYC).", "r²SCAN response to a field in VASP (again, by damped steps, as the Born charges had missed their sum rule) (99 atoms): 1,522 s on 16 vCPUs (AMD EPYC)."]}